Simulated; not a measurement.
{"formula": "SrCuScSe3", "space_group": "Cmcm", "property": "lattice thermal conductivity", "of": {"temperature_K": 300}, "method": {"name": "the phonons' Boltzmann equation with three-phonon, four-phonon and isotope scattering, and wave-like tunnelling between branches, on forces from r²SCAN", "program": "The DFT code, phono3py 4.13 and FourPhonon 1.3, with our own scripts for the force constants", "known_error": "In our test of r²SCAN near 300 K on 44 crystals that are bonded in three dimensions, it lay typically 13% above single crystals' measured values and 50% above polycrystals', and one in ten was off by a factor of 2."}, "notes": ["The crystal is taken as perfectly ordered, and any mixing of its elements on one kind of site, as in a solid solution, would usually lower the conductivity, and greatly if their masses differ widely.", "The conductivity is a mean over directions, for the perfect lattice as it is at 0 K, whether or not that survives to this temperature.", "The force constants were fitted to the forces in 118 randomly displaced supercells, with Born charges found by perturbation theory with r²SCAN.", "The strongest bonds set the cubic forces' share, which says little of a loosely held atom.", "The carriers' medians are weighted by the heat that each mode carries, and that of the free path needn't be the product of the other two. These medians follow whichever modes still carry the heat, so more scattering can raise them.", "The carriers' speed along a direction is only its part that way, and the figures that name no direction are of the mean.", "Branches are counted from the lowest at each wavevector.", "The phonons' mesh has 750 wavevectors, and a listed mode's share of the heat is that of all its equivalent wavevectors together. The modes nearest Γ also stand for the longer waves that the mesh misses, so their shares, and those of the lowest frequencies, depend on the mesh.", "Tunnelling between branches is in the conductivity, and is left out of the shares of the heat and of the medians.", "An element's sites are numbered in the order in which the structure lists them.", "Wavevectors q are in the reciprocal axes of the conventional cell. After ≡ comes the shortest equivalent one.", "The remaining notes are on the crystal's structure and ground state.", "r²SCAN puts Cu's and Ag's filled d levels too high, so such a compound's gap is typically 0.6 to 1.1 eV too narrow, and can close."], "structure": {"cell": {"a": 3.987, "b": 13.438, "c": 10.186}, "sites": [["Sr", "4c", 0, 0.2484, 0.25], ["Cu", "4c", 0, 0.5296, 0.25], ["Sc", "4a", 0, 0, 0], ["Se", "4c", 0, 0.9249, 0.25], ["Se", "8f", 0, 0.366, 0.5573]], "relaxed_in": "r²SCAN", "starting_structure": "a calculated one, made by putting other elements into a structure from the Materials Project or the Crystallography Open Database and relaxing it with the learned potential PET-OMat"}, "values": {"conductivity_W_per_m_K": 2.1, "conductivity_by_axis_W_per_m_K": {"a": 3.2, "b": 1.4, "c": 1.6}, "isotopically_pure_conductivity_W_per_m_K": 2.1, "conductivity_in_100_nm_grains_W_per_m_K": 1.6, "conductivity_by_axis_within_one_100_nm_grain_W_per_m_K": {"a": 2.6, "b": 0.93, "c": 1.4}, "frequency_below_which_heat_is_carried_in_100_nm_grains_cm-1": {"50%": 57, "90%": 166}, "percent_of_heat_by_the_lowest_three_branches_in_100_nm_grains": 51, "lattice_thermal_diffusivity_mm2_per_s": 1.2, "isochoric_heat_capacity_MJ_per_m3_K": 1.75, "heat_carriers": {"median_free_path_nm": 18, "median_speed_km_per_s": 2.2, "median_lifetime_ps": 7.7, "percent_of_heat_capacity_that_carries_half_the_heat": 1.2}, "heat_carriers_along_the_best_direction": {"median_speed_km_per_s": 1.9, "median_lifetime_ps": 5.7, "percent_of_heat_capacity_that_carries_half_the_heat": 1.2}, "heat_carriers_along_the_worst_direction": {"median_speed_km_per_s": 2.0, "median_lifetime_ps": 16, "percent_of_heat_capacity_that_carries_half_the_heat": 0.17}, "frequency_below_which_heat_is_carried_cm-1": {"50%": 44, "90%": 143}, "percent_of_heat_by_frequency_cm-1": {"0 to 25": 19, "25 to 50": 36, "50 to 75": 15, "75 to 100": 8, "100 to 125": 7, "125 to 150": 5, "150 to 175": 3, "175 to 200": 2, "200 to 225": 3, "over 225": 2}, "percent_of_heat_by_branch": {"1": 18, "2": 21, "3": 23, "4": 4, "5": 3, "6": 2, "7 to 36": 30}, "modes_that_carry_the_most_heat": [{"branch": 3, "at": "q = (1/15, 0, 0)", "equivalent_wavevectors": 2, "frequency_cm-1": 27, "speed_km_per_s": 4.7, "lifetime_ps": 50, "percent_of_heat": 4.2}, {"branch": 3, "at": "q = (0, 1/5, 0)", "equivalent_wavevectors": 2, "frequency_cm-1": 20, "speed_km_per_s": 4.0, "lifetime_ps": 77, "percent_of_heat": 4.0}, {"branch": 2, "at": "q = (1/15, 1/5, 0)", "equivalent_wavevectors": 4, "frequency_cm-1": 19, "speed_km_per_s": 2.4, "lifetime_ps": 95, "percent_of_heat": 3.6}, {"branch": 3, "at": "q = (1/15, 1/5, 0)", "equivalent_wavevectors": 4, "frequency_cm-1": 35, "speed_km_per_s": 4.5, "lifetime_ps": 15, "percent_of_heat": 1.9}, {"branch": 3, "at": "q = (1/15, 1/5, 1/5)", "equivalent_wavevectors": 8, "frequency_cm-1": 40, "speed_km_per_s": 3.8, "lifetime_ps": 9.6, "percent_of_heat": 1.7}, {"branch": 1, "at": "q = (1/15, 1/5, 1/5)", "equivalent_wavevectors": 8, "frequency_cm-1": 21, "speed_km_per_s": 2.2, "lifetime_ps": 28, "percent_of_heat": 1.7}, {"branch": 1, "at": "q = (0, 1/5, 1/5)", "equivalent_wavevectors": 4, "frequency_cm-1": 19, "speed_km_per_s": 2.6, "lifetime_ps": 32, "percent_of_heat": 1.6}, {"branch": 3, "at": "q = (1/15, 0, 1/5)", "equivalent_wavevectors": 4, "frequency_cm-1": 37, "speed_km_per_s": 3.9, "lifetime_ps": 14, "percent_of_heat": 1.5}], "heat_capacity_weighted_anharmonic_linewidth_percent_of_frequency": 2.8, "cubic_forces_at_classical_thermal_displacements_percent_of_harmonic": 22, "four_phonon_percent_of_heat_carrying_phonons_scattering": 12, "tunnelling_percent_of_conductivity": 9}, "ground_state": {"method": "r²SCAN", "program": "dft", "energy_above_hull_meV_per_atom": 0, "magnetic_order": "none"}, "notes_on_the_results": {"notes": ["The conductivity would be 14% higher without four-phonon scattering, and 1% lower in the relaxation-time approximation.", "Our own correction for the longest sound waves, which phono3py's mesh samples poorly, gives 10% of the conductivity.", "The grains' walls are taken to scatter every phonon. The conductivity in grains includes 0.18 W/(m K) of tunnelling, which was calculated again with the walls' scattering added to the modes' widths. The values by axis within one grain include tunnelling.", "Tunnelling isn't calculated again for the mean values without four-phonon scattering and with one isotope of each element, but is held at 0.18 W/(m K).", "By the fitted force constants, the lowest optical mode at Γ is 55 cm⁻¹, with 43% of its kinetic energy on Se (34% on Se2), 39% on Sr and 12% on Sc; and the lowest mode of the waves that double the cell, at the zone-boundary point q = (1, 0, 0) ≡ (0, 1, 0), is 15 cm⁻¹, moving the atoms mostly along c, with 53% of its kinetic energy on Se (35% on Se2 and 18% on Se1), 23% on Sr and 15% on Sc. Under 40 cm⁻¹ the fit can be off by tens of cm⁻¹, and can hide a weak instability. A mode can be low because its atoms are heavy, so these shares needn't show which atom is held most loosely.", "A separate calculation of its harmonic spectrum, by frozen waves, found no imaginary mode at its own wavevectors."]}, "run_times": {"this_property": ["Drawing of randomly displaced supercells: 2 s on 4 vCPUs (AMD EPYC).", "r²SCAN single point, 98 runs: from 10 s (48 atoms, 2×2×2 k-mesh) to 87 s (60 atoms, 24 k-points) on 16 vCPUs, summing to 37 min.", "r²SCAN single point, 24 runs: from 25 s to 36 s (both of those: 36 atoms, 2×2×2 k-mesh) on 4 vCPUs (AMD EPYC), summing to 13 min.", "r²SCAN DFPT permittivity and Born charges with their ground state (12 atoms, 96 k-points, further k-points of its own for the field's response): 88 s on 16 vCPUs (AMD EPYC).", "phono3py and FourPhonon, phonon Boltzmann transport with three-phonon scattering and randomly sampled four-phonon processes, after a fit of force constants to given forces (12 atoms, 750 three-phonon q-points): 3.6 min on 16 vCPUs (AMD EPYC).", "Together these used 12 vCPU-hours."]}}